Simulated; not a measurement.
{"material": "amorphous Sc₀.₅Ta₀.₅O₁.₇₁N₀.₁₉ on 4H-SiC", "family": "amorphous insulators on GaN and silicon carbide", "design": {"channel": "4H-SiC", "host": "Sc", "guest": "Ta", "share": 0.5, "nitrogen": 0.1}, "what": "one cell of amorphous Sc₀.₅Ta₀.₅O₁.₇₁N₀.₁₉", "formula": "Sc17Ta17N6O59", "method": "Quenched from the melt with the learned potential PET-MAD, which also gave the vibrations, and relaxed with its cell in r²SCAN (our DFT code). The gap with vibrations is from one snapshot, so its difference from the gap at rest is noisy. A gap is at Γ. It passes over one filled level for every 20 anions, and up to as many empty ones that are spread over fewer than ten atoms. The optical permittivity is from r²SCAN in VASP.", "check_against_measurements": {"summary": "Barriers for holes were compared with 18 photoemission values from three groups, mostly of simple oxides on GaN. A change of insulator within one group's values was 0.63 eV off, against 1.03 eV for predicting no change, but among the metal oxides alone it was hardly better than predicting no change. Barriers for electrons failed the same check (1.6 eV off, no better than no change), and oxynitrides, the interface's own dipole and the other properties are unchecked.", "properties": {"barrier for holes": {"bar": "missed, with an error in a change of 0.63 eV, where 0.5 was allowed and predicting no change gives 1.03", "least_change_taken_as_resolved": "0.65 eV"}}, "failed": {"barrier for electrons": "an error in a change of 1.63 eV, against a bar of 0.50 and 1.60 for predicting no change"}}, "known_limit": "Against 12 measured cases on GaN and SiC, ten of this method's conduction edges were within about 0.8 eV, as often high as low. MgO's was about 3 eV too low, and that of an oxide of Al and Ti 1.5 eV too high. So a change in the barrier for electrons between insulators was no better than predicting none.", "caveats": ["By our own rule, a cell is partly crystallised if its cations' strongest Bragg peak is over half a perfect crystal's. Glassy ones have 0.15 to 0.4 of it, and some lie between.", "The hybrid's gaps of these glasses can miss those of real films by about 2 eV either way. Silica's is 9.9 eV against a measured 8.9 (Afanas'ev and Stesmans, 2000), and MgO's barriers on GaN are 2.3 eV for holes and 0.1 for electrons, against a measured 1.2 and 2.8 (Supardan and colleagues, 2019)."], "quench_ps": 13.8, "partly_crystallised": false, "density_g_cm3": 5.909, "optical_permittivity_zz": 4.224, "gap_ev": {"r2scan": 3.786, "hse06": 4.748, "dielectric_dependent_pbe0": 5.396, "dielectric_dependent_pbe0_with_vibrations": 5.133}, "cations": {"Sc": {"anions_around": 5.941, "median_bond_angstrom": 2.134}, "Ta": {"anions_around": 5.588, "median_bond_angstrom": 1.962}}, "largest_force_left_ev_angstrom": 0.023, "structure_from_learned_potential": {"lattice_angstrom": [[11.125, 0.0, 0.0], [0.0, 11.125, 0.0], [0.0, 0.0, 11.125]], "sites_fractional": [["Sc", 0.3287, 0.5128, 0.7763], ["Sc", 0.4331, 0.2934, 0.9538], ["Sc", 0.5791, 0.5362, 0.9426], ["Ta", 0.1631, 0.9268, 0.8629], ["Ta", 0.9973, 0.6033, 0.3836], ["O", 0.9985, 0.5403, 0.2244], ["O", 0.4874, 0.4223, 0.8324], ["Sc", 0.9827, 0.8813, 0.3962], ["O", 0.2614, 0.4026, 0.9087], ["O", 0.9191, 0.5864, 0.7406], ["O", 0.4172, 0.634, 0.8885], ["O", 0.5935, 0.6012, 0.3347], ["O", 0.6868, 0.0692, 0.4354], ["Sc", 0.3444, 0.6666, 0.0622], ["O", 0.1125, 0.0873, 0.8118], ["O", 0.1849, 0.1889, 0.0366], ["O", 0.666, 0.6917, 0.8869], ["O", 0.5616, 0.9168, 0.86], ["Ta", 0.8379, 0.3548, 0.506], ["O", 0.5486, 0.233, 0.6827], ["O", 0.1668, 0.9125, 0.463], ["O", 0.11, 0.7289, 0.3261], ["Sc", 0.055, 0.6844, 0.6719], ["O", 0.5502, 0.3502, 0.2936], ["Ta", 0.7563, 0.6436, 0.7441], ["N", 0.6555, 0.8011, 0.4662], ["Ta", 0.4269, 0.8126, 0.8427], ["Ta", 0.2791, 0.4829, 0.5184], ["O", 0.2977, 0.984, 0.1128], ["O", 0.3476, 0.3237, 0.1256], ["O", 0.8973, 0.513, 0.9748], ["O", 0.918, 0.2674, 0.3924], ["O", 0.2503, 0.3793, 0.6469], ["O", 0.6703, 0.3174, 0.5106], ["N", 0.8441, 0.2543, 0.9285], ["Ta", 0.1977, 0.3875, 0.0641], ["Ta", 0.8746, 0.5995, 0.1171], ["O", 0.259, 0.7927, 0.9295], ["O", 0.3338, 0.9544, 0.7945], ["O", 0.6006, 0.0226, 0.6368], ["Ta", 0.581, 0.1637, 0.5298], ["O", 0.7487, 0.1952, 0.1938], ["O", 0.4678, 0.8177, 0.0337], ["O", 0.9797, 0.1262, 0.1362], ["Sc", 0.5222, 0.667, 0.5434], ["Sc", 0.9218, 0.9343, 0.12], ["Ta", 0.2698, 0.0555, 0.448], ["O", 0.0366, 0.3493, 0.0972], ["Ta", 0.1583, 0.0701, 0.164], ["O", 0.5481, 0.1559, 0.9415], ["O", 0.0688, 0.9673, 0.0006], ["Sc", 0.4879, 0.0804, 0.7938], ["O", 0.7201, 0.4674, 0.8163], ["O", 0.8541, 0.6904, 0.3038], ["O", 0.7852, 0.4448, 0.2039], ["O", 0.353, 0.1959, 0.825], ["O", 0.8685, 0.5084, 0.4607], ["Ta", 0.2664, 0.7841, 0.3711], ["Ta", 0.6885, 0.741, 0.3068], ["O", 0.4329, 0.1557, 0.4537], ["N", 0.6658, 0.5819, 0.6191], ["N", 0.3792, 0.9237, 0.3724], ["O", 0.3257, 0.3863, 0.3957], ["O", 0.2136, 0.6075, 0.6738], ["O", 0.7701, 0.8121, 0.6962], ["Sc", 0.3981, 0.2554, 0.2856], ["Ta", 0.6118, 0.4696, 0.1998], ["Sc", 0.7007, 0.1911, 0.0226], ["O", 0.7497, 0.9912, 0.0552], ["O", 0.6088, 0.374, 0.0453], ["O", 0.2154, 0.5469, 0.1037], ["O", 0.3332, 0.7606, 0.2183], ["O", 0.8823, 0.9585, 0.5255], ["N", 0.2243, 0.145, 0.3088], ["O", 0.9064, 0.757, 0.0692], ["O", 0.5024, 0.0837, 0.2176], ["O", 0.464, 0.7607, 0.6863], ["O", 0.8357, 0.9206, 0.2828], ["Sc", 0.2032, 0.2299, 0.7415], ["Sc", 0.9027, 0.2854, 0.2085], ["Sc", 0.0214, 0.1748, 0.9538], ["Ta", 0.7288, 0.9164, 0.5676], ["O", 0.8771, 0.3377, 0.6658], ["O", 0.3374, 0.6591, 0.4589], ["O", 0.7023, 0.6414, 0.1236], ["O", 0.982, 0.7262, 0.5109], ["N", 0.6046, 0.8603, 0.2118], ["O", 0.0706, 0.9429, 0.2416], ["Sc", 0.6508, 0.8373, 0.0144], ["Sc", 0.6947, 0.0331, 0.2507], ["O", 0.071, 0.8369, 0.7625], ["Sc", 0.5902, 0.4175, 0.6822], ["O", 0.2291, 0.1295, 0.5891], ["Ta", 0.8919, 0.3891, 0.8444], ["Ta", 0.4377, 0.926, 0.2011], ["O", 0.0511, 0.3252, 0.8349], ["O", 0.4377, 0.5077, 0.6074], ["O", 0.4863, 0.5544, 0.1062], ["O", 0.1165, 0.5114, 0.462]]}, "structure_after_r2scan": {"lattice_angstrom": [[11.107, 0.227, -0.073], [0.227, 11.065, -0.057], [-0.073, -0.057, 11.138]], "sites_fractional": [["Sc", 0.3353, 0.5099, 0.7858], ["Sc", 0.4374, 0.2915, 0.9554], ["Sc", 0.5833, 0.5378, 0.9516], ["Ta", 0.1635, 0.9224, 0.8463], ["Ta", 0.9859, 0.6182, 0.3868], ["O", 0.004, 0.5681, 0.2226], ["O", 0.498, 0.42, 0.8373], ["Sc", 0.9886, 0.9034, 0.4043], ["O", 0.2757, 0.3797, 0.8866], ["O", 0.9222, 0.5898, 0.7418], ["O", 0.4212, 0.632, 0.8944], ["O", 0.5766, 0.5912, 0.3379], ["O", 0.6766, 0.0583, 0.4302], ["Sc", 0.3357, 0.6617, 0.0606], ["O", 0.1166, 0.0896, 0.7991], ["O", 0.1747, 0.1832, 0.0265], ["O", 0.6656, 0.6882, 0.8876], ["O", 0.5645, 0.9158, 0.8692], ["Ta", 0.852, 0.3523, 0.516], ["O", 0.5302, 0.2366, 0.6697], ["O", 0.1711, 0.9308, 0.4612], ["O", 0.1033, 0.7397, 0.3425], ["Sc", 0.0537, 0.6756, 0.6577], ["O", 0.5414, 0.3443, 0.2964], ["Ta", 0.756, 0.6434, 0.744], ["N", 0.6482, 0.7976, 0.4691], ["Ta", 0.4317, 0.8114, 0.8504], ["Ta", 0.2724, 0.4971, 0.5318], ["O", 0.2985, 0.9866, 0.1057], ["O", 0.3299, 0.3249, 0.1146], ["O", 0.8931, 0.5051, 0.9847], ["O", 0.9268, 0.2552, 0.4055], ["O", 0.2473, 0.378, 0.6422], ["O", 0.6861, 0.3108, 0.5228], ["N", 0.8458, 0.2431, 0.9121], ["Ta", 0.1758, 0.3791, 0.038], ["Ta", 0.8631, 0.5957, 0.1235], ["O", 0.2596, 0.794, 0.9272], ["O", 0.3349, 0.9464, 0.7885], ["O", 0.6059, 0.0298, 0.6332], ["Ta", 0.5801, 0.1708, 0.5205], ["O", 0.7518, 0.1958, 0.1974], ["O", 0.4711, 0.8114, 0.0375], ["O", 0.9798, 0.1223, 0.129], ["Sc", 0.5193, 0.665, 0.5493], ["Sc", 0.9276, 0.9295, 0.1172], ["Ta", 0.2803, 0.0651, 0.4446], ["O", 0.0476, 0.3539, 0.1405], ["Ta", 0.1611, 0.0756, 0.1642], ["O", 0.5682, 0.1623, 0.9259], ["O", 0.0565, 0.9595, 0.9776], ["Sc", 0.4984, 0.0751, 0.7901], ["O", 0.7271, 0.4653, 0.8179], ["O", 0.8337, 0.6854, 0.3021], ["O", 0.7885, 0.4431, 0.2134], ["O", 0.3603, 0.1757, 0.8391], ["O", 0.8748, 0.5023, 0.4562], ["Ta", 0.2642, 0.7934, 0.3682], ["Ta", 0.6682, 0.7282, 0.314], ["O", 0.4344, 0.1681, 0.4355], ["N", 0.6691, 0.5733, 0.6197], ["N", 0.3824, 0.9279, 0.3664], ["O", 0.3045, 0.4145, 0.3904], ["O", 0.2206, 0.6115, 0.6838], ["O", 0.7651, 0.8109, 0.6964], ["Sc", 0.3732, 0.2837, 0.2863], ["Ta", 0.6081, 0.4583, 0.2018], ["Sc", 0.7117, 0.1842, 0.0209], ["O", 0.7534, 0.9922, 0.057], ["O", 0.6161, 0.3676, 0.0496], ["O", 0.2022, 0.5441, 0.0523], ["O", 0.326, 0.7585, 0.2163], ["O", 0.877, 0.9709, 0.5331], ["N", 0.2186, 0.1555, 0.3083], ["O", 0.8653, 0.7583, 0.0673], ["O", 0.5088, 0.0759, 0.1971], ["O", 0.4736, 0.7555, 0.6955], ["O", 0.8566, 0.9364, 0.283], ["Sc", 0.2204, 0.2314, 0.7506], ["Sc", 0.9065, 0.2778, 0.2215], ["Sc", 0.0168, 0.153, 0.9429], ["Ta", 0.7276, 0.9161, 0.5659], ["O", 0.9107, 0.3377, 0.6726], ["O", 0.3328, 0.6727, 0.4664], ["O", 0.6843, 0.6222, 0.12], ["O", 0.9551, 0.743, 0.5066], ["N", 0.6121, 0.8564, 0.2119], ["O", 0.0866, 0.9401, 0.2311], ["Sc", 0.664, 0.831, 0.0201], ["Sc", 0.6985, 0.0318, 0.2468], ["O", 0.0786, 0.8341, 0.7396], ["Sc", 0.5915, 0.4138, 0.6846], ["O", 0.2585, 0.1307, 0.5946], ["Ta", 0.8914, 0.3868, 0.8486], ["Ta", 0.4406, 0.9258, 0.1944], ["O", 0.06, 0.3392, 0.8864], ["O", 0.4367, 0.5065, 0.6111], ["O", 0.4755, 0.5401, 0.1096], ["O", 0.103, 0.5439, 0.4947]]}, "run_times": ["r²SCAN and HSE06 on the channel's crystal in our DFT code (8 atoms): 8 s on 16 vCPUs (Intel Xeon).", "melt, quench and vibrations of the glass with PET-MAD, 6 runs (99 atoms): 1,818 to 2,136 s each on 4 vCPUs (AMD EPYC).", "r²SCAN relaxation of the glass in our DFT code, 6 runs (99 atoms): 211 to 496 s each on 16 vCPUs (Intel Xeon).", "levels of the glass in our DFT code, once with HSE06 and twice with dielectric-dependent PBE0, 6 runs (99 atoms): 332 to 553 s each on 16 vCPUs (Intel Xeon).", "melt and quench of the insulator on the channel with PET-MAD, 10 runs (278 atoms): 973 to 2,416 s each on 16 vCPUs (AMD EPYC, Intel Xeon).", "r²SCAN relaxation of the stack in our DFT code, 10 runs (374 atoms): 226 to 627 s each on 16 vCPUs (Intel Xeon)."]}